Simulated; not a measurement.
{"material": "amorphous B₀.₆Al₀.₄O₁.₅ on SiGe", "family": "amorphous insulators on silicon, germanium and other cubic channels", "design": {"channel": "SiGe", "host": "B", "guest": "Al", "share": 0.4, "nitrogen": 0}, "what": "one periodic stack of amorphous B₀.₆Al₀.₄O₁.₅ and SiGe(001), with two interfaces", "formula": "Al24B36Ge44O106Si44", "method": "A stack is periodic, with two abrupt interfaces on SiGe(001), and has no native oxide, interlayer, hydrogen or fixed charge. The insulator has just enough extra anions to take the electrons of the faces' cut bonds. The channel is an unstrained, ordered cell of eight atoms, and not a random alloy. The insulator was melted and quenched between the faces by the learned potential PET-MAD, with every mass set to 25 u, under restraints that keep the channel whole, its back bonds free of anions, the anions apart and the film unpolarised. Then r²SCAN relaxed it for up to about eight steps at one k-point, with the channel's inner planes held, and lined up the two sides by the potentials at their atoms. The insulator's edges are medians over 6 cells of the glass alone, which PET-MAD quenched and r²SCAN relaxed. They are from PBE0 with 1/ε∞ of exact exchange, in one snapshot of PET-MAD's zero-point and 300 K vibrations. The channel's edges are HSE06's at r²SCAN's lattice, with the valence edge raised as spin–orbit coupling raises r²SCAN's. The code is our DFT code, but for the channel's lattice and spin–orbit shift and the glass's ε∞, which are VASP's.", "check_against_measurements": {"summary": "This method failed its check, against internal photoemission from one group on 12 channels and photoemission from seven groups on silicon. Between channels, a change in the insulator's conduction edge over the channel's valence edge was 0.68 eV off (root mean square), where 0.5 was allowed and predicting no change gives 0.70. A change of insulator was 0.69 eV off for electrons, against 0.64, and 0.87 for holes, against 0.92. Without silica, both were about twice as far off as predicting no change. Against internal photoemission, the conduction edges of insulators other than silica lay 0.5 eV too low on silicon, on average, and 0.5 eV too high on germanium. Barriers for holes were 0.7 eV too high on average, and Al₂O₃'s and HfO₂'s on silicon 0.9 to 2.3 eV too high. Nine of the alloy channels weren't compared, SiGe among them. The channel's gap, which the barrier for electrons subtracts, is unchecked, as are the density, the permittivity and the bonds.", "properties": {}}, "caveats": ["The potential feels no long-range field, and it sets where the ions near the interface end up, and so the interface's dipole. Melting eight pairs again in r²SCAN moved their mean barriers by up to 0.7 eV, and the standard errors leave that out.", "A stack has a gap if r²SCAN gives it over 0.3 eV at its one k-point. The others are averaged in, and the mean is unsound if they are the majority.", "By our own rule, a cell is partly crystallised if its cations' strongest Bragg peak is over half a perfect crystal's. Glassy ones have 0.15 to 0.4 of it, and some lie between.", "The hybrid's gaps of these glasses can miss those of real films by about 2 eV either way. Silica's is 9.9 eV against a measured 8.9 (Afanas'ev and Stesmans, 2000)."], "this_stack": {"electron_barrier_ev": 3.039, "hole_barrier_ev": 4.9, "r2scan_gap_at_one_k_point_ev": 1.052}, "mean_of_all_stacks": {"electron_barrier_ev": 3.58, "hole_barrier_ev": 4.359, "percent_with_a_gap": 90.0}, "partly_crystallised": false, "strongest_bragg_peak_of_the_cations": 0.236, "mean_atom_of_the_channel_faces": {"bonds_to_insulator_anions": 2.062, "bonds_to_insulator_cations": 0.125, "bonds_along_the_face": 0.0, "share_with_under_four_bonds": 0.0}, "largest_force_left_ev_angstrom": 0.103, "quench_ps": 14.1, "structure_from_learned_potential": {"lattice_angstrom": [[11.106, 0.0, 0.0], [0.0, 11.106, 0.0], [0.0, 0.0, 33.792]], "sites_fractional": [["Si", 0.0367, 0.0181, 0.4132], ["Ge", 0.2405, 0.2339, 0.4123], ["Si", 0.0275, 0.5077, 0.4056], ["Ge", 0.2205, 0.7331, 0.4076], ["Si", 0.4749, 0.9672, 0.4152], ["Ge", 0.7387, 0.2513, 0.4064], ["Si", 0.5113, 0.5077, 0.4115], ["Ge", 0.7239, 0.7118, 0.4119], ["Si", 0.1308, 0.3691, 0.3674], ["Ge", 0.3844, 0.1175, 0.3729], ["Si", 0.1162, 0.877, 0.3676], ["Ge", 0.3761, 0.6215, 0.3711], ["Si", 0.6152, 0.3802, 0.367], ["Ge", 0.8882, 0.1244, 0.3731], ["Si", 0.624, 0.8741, 0.3746], ["Ge", 0.877, 0.6167, 0.3693], ["Si", 0.0034, 0.248, 0.3287], ["Ge", 0.2494, 0.0016, 0.3292], ["Si", 0.9967, 0.7484, 0.3285], ["Ge", 0.2511, 0.4998, 0.3283], ["Si", 0.4998, 0.2452, 0.3293], ["Ge", 0.7502, 0.9998, 0.3322], ["Si", 0.5033, 0.7508, 0.3308], ["Ge", 0.7466, 0.4993, 0.3274], ["Si", 0.1223, 0.125, 0.2876], ["Ge", 0.3778, 0.375, 0.2876], ["Si", 0.1223, 0.625, 0.2876], ["Ge", 0.3778, 0.875, 0.2876], ["Si", 0.6223, 0.125, 0.2876], ["Ge", 0.8778, 0.375, 0.2876], ["Si", 0.6223, 0.625, 0.2876], ["Ge", 0.8778, 0.875, 0.2876], ["Si", 0.0027, 0.0, 0.2465], ["Ge", 0.2472, 0.25, 0.2465], ["Si", 0.0027, 0.5, 0.2465], ["Ge", 0.2472, 0.75, 0.2465], ["Si", 0.5027, 0.0, 0.2465], ["Ge", 0.7472, 0.25, 0.2465], ["Si", 0.5027, 0.5, 0.2465], ["Ge", 0.7472, 0.75, 0.2465], ["Si", 0.1223, 0.375, 0.2054], ["Ge", 0.3778, 0.125, 0.2054], ["Si", 0.1223, 0.875, 0.2054], ["Ge", 0.3778, 0.625, 0.2054], ["Si", 0.6223, 0.375, 0.2054], ["Ge", 0.8778, 0.125, 0.2054], ["Si", 0.6223, 0.875, 0.2054], ["Ge", 0.8778, 0.625, 0.2054], ["Si", 0.0027, 0.25, 0.1643], ["Ge", 0.2472, 0.0, 0.1643], ["Si", 0.0027, 0.75, 0.1643], ["Ge", 0.2472, 0.5, 0.1643], ["Si", 0.5027, 0.25, 0.1643], ["Ge", 0.7472, 0.0, 0.1643], ["Si", 0.5027, 0.75, 0.1643], ["Ge", 0.7472, 0.5, 0.1643], ["Si", 0.1223, 0.125, 0.1232], ["Ge", 0.3778, 0.375, 0.1232], ["Si", 0.1223, 0.625, 0.1232], ["Ge", 0.3778, 0.875, 0.1232], ["Si", 0.6223, 0.125, 0.1232], ["Ge", 0.8778, 0.375, 0.1232], ["Si", 0.6223, 0.625, 0.1232], ["Ge", 0.8778, 0.875, 0.1232], ["Si", 0.9984, 0.0015, 0.0839], ["Ge", 0.2493, 0.2465, 0.0838], ["Si", 0.0064, 0.498, 0.0804], ["Ge", 0.2449, 0.7488, 0.0798], ["Si", 0.5034, 0.9977, 0.0821], ["Ge", 0.7485, 0.2496, 0.0817], ["Si", 0.4982, 0.5072, 0.0839], ["Ge", 0.7527, 0.7436, 0.0829], ["Si", 0.1288, 0.3653, 0.0413], ["Ge", 0.38, 0.1263, 0.0427], ["Si", 0.105, 0.8725, 0.0424], ["Ge", 0.381, 0.6251, 0.0385], ["Si", 0.6208, 0.3843, 0.046], ["Ge", 0.8771, 0.1197, 0.0409], ["Si", 0.6238, 0.867, 0.0441], ["Ge", 0.8838, 0.6252, 0.0396], ["Si", 0.0212, 0.2236, 0.0021], ["Ge", 0.2214, 0.017, 0.0072], ["Si", 0.9699, 0.7748, 0.9968], ["Ge", 0.2818, 0.4637, 0.0003], ["Si", 0.4951, 0.2704, 0.007], ["Ge", 0.7548, 0.9785, 0.0015], ["Si", 0.5325, 0.7289, 0.001], ["Ge", 0.7346, 0.5128, 0.0013], ["O", 0.6281, 0.1875, 0.7842], ["O", 0.2277, 0.2004, 0.8455], ["B", 0.6631, 0.0361, 0.7017], ["B", 0.4348, 0.6453, 0.5223], ["O", 0.1536, 0.4232, 0.5748], ["Al", 0.7275, 0.1729, 0.4803], ["O", 0.4905, 0.0583, 0.8453], ["O", 0.4108, 0.3599, 0.5106], ["O", 0.4831, 0.8013, 0.963], ["Al", 0.338, 0.0929, 0.8624], ["B", 0.5911, 0.8394, 0.7294], ["O", 0.4133, 0.4471, 0.5896], ["O", 0.396, 0.3562, 0.9849], ["Al", 0.2541, 0.7516, 0.5611], ["O", 0.222, 0.2248, 0.5769], ["Al", 0.8906, 0.3806, 0.9327], ["O", 0.0148, 0.9583, 0.8039], ["O", 0.288, 0.2883, 0.4587], ["O", 0.0669, 0.779, 0.7197], ["O", 0.4462, 0.4283, 0.4446], ["O", 0.7865, 0.3237, 0.4572], ["B", 0.7798, 0.0385, 0.8171], ["O", 0.0193, 0.2668, 0.5592], ["O", 0.2423, 0.9953, 0.7138], ["B", 0.1286, 0.3573, 0.7239], ["O", 0.7311, 0.1312, 0.7106], ["O", 0.3344, 0.0562, 0.5863], ["O", 0.3749, 0.8806, 0.9093], ["O", 0.816, 0.2585, 0.5482], ["Al", 0.1411, 0.1662, 0.9232], ["B", 0.8153, 0.7371, 0.8772], ["O", 0.3536, 0.8404, 0.585], ["O", 0.3463, 0.688, 0.8354], ["O", 0.211, 0.5087, 0.9548], ["O", 0.629, 0.0167, 0.6635], ["B", 0.3619, 0.0468, 0.7061], ["Al", 0.2244, 0.5714, 0.6811], ["O", 0.4304, 0.7488, 0.5008], ["O", 0.1616, 0.2482, 0.7088], ["O", 0.6938, 0.5987, 0.7767], ["B", 0.408, 0.5804, 0.8282], ["O", 0.8486, 0.4677, 0.6633], ["O", 0.6184, 0.9576, 0.7306], ["B", 0.3831, 0.3574, 0.4725], ["O", 0.1789, 0.6552, 0.5944], ["O", 0.9564, 0.2816, 0.9652], ["B", 0.132, 0.3054, 0.5704], ["O", 0.8238, 0.0096, 0.7816], ["O", 0.3935, 0.6674, 0.9168], ["B", 0.9484, 0.0045, 0.7738], ["O", 0.5172, 0.4367, 0.6528], ["O", 0.2417, 0.854, 0.7769], ["O", 0.8853, 0.3542, 0.6069], ["O", 0.3166, 0.5225, 0.6421], ["O", 0.8667, 0.8715, 0.9849], ["B", 0.8319, 0.557, 0.6889], ["O", 0.2192, 0.3437, 0.7978], ["O", 0.8111, 0.1218, 0.8429], ["B", 0.0181, 0.6934, 0.6967], ["Al", 0.2885, 0.6225, 0.8822], ["O", 0.6367, 0.2044, 0.5191], ["B", 0.9645, 0.3035, 0.7767], ["Al", 0.1359, 0.113, 0.7311], ["B", 0.2209, 0.1018, 0.5797], ["O", 0.7155, 0.5535, 0.7083], ["O", 0.0874, 0.647, 0.6653], ["Al", 0.07, 0.8107, 0.4879], ["O", 0.0264, 0.1392, 0.8918], ["O", 0.1417, 0.6496, 0.8844], ["O", 0.3243, 0.6189, 0.5425], ["O", 0.1496, 0.828, 0.5329], ["Al", 0.2129, 0.8325, 0.7259], ["O", 0.6526, 0.1495, 0.4346], ["Al", 0.3709, 0.8446, 0.4672], ["Al", 0.0207, 0.6357, 0.9148], ["O", 0.5912, 0.3372, 0.7297], ["B", 0.1394, 0.4269, 0.9349], ["B", 0.4236, 0.4648, 0.63], ["O", 0.6822, 0.7569, 0.7295], ["O", 0.9034, 0.6477, 0.7026], ["O", 0.2723, 0.9573, 0.8408], ["B", 0.1694, 0.2342, 0.8077], ["B", 0.8701, 0.652, 0.4747], ["O", 0.4057, 0.1306, 0.7314], ["B", 0.9243, 0.9874, 0.4871], ["O", 0.9994, 0.9405, 0.4546], ["O", 0.1221, 0.1285, 0.9789], ["O", 0.4521, 0.3053, 0.8025], ["Al", 0.3302, 0.3345, 0.8354], ["O", 0.8247, 0.5324, 0.4762], ["B", 0.5166, 0.9967, 0.6493], ["B", 0.8596, 0.4279, 0.4593], ["O", 0.7787, 0.4618, 0.9549], ["O", 0.7971, 0.7394, 0.4577], ["O", 0.8514, 0.8542, 0.8639], ["B", 0.7373, 0.2535, 0.896], ["B", 0.8906, 0.4644, 0.6234], ["O", 0.9284, 0.5655, 0.6066], ["Al", 0.1662, 0.9787, 0.803], ["Al", 0.5058, 0.4274, 0.5454], ["Al", 0.4913, 0.2339, 0.7568], ["O", 0.5306, 0.1383, 0.9236], ["O", 0.6286, 0.628, 0.988], ["O", 0.6897, 0.7461, 0.8649], ["O", 0.3578, 0.4919, 0.8531], ["Al", 0.0421, 0.9118, 0.5643], ["O", 0.4811, 0.5854, 0.717], ["O", 0.6591, 0.4376, 0.8204], ["O", 0.9952, 0.0483, 0.7396], ["O", 0.9788, 0.6833, 0.4883], ["O", 0.0291, 0.3613, 0.7492], ["O", 0.6799, 0.9541, 0.8327], ["O", 0.9668, 0.4204, 0.4392], ["Al", 0.5711, 0.4663, 0.6992], ["O", 0.9538, 0.9221, 0.5195], ["O", 0.8431, 0.3144, 0.8848], ["O", 0.6274, 0.2607, 0.8741], ["O", 0.5012, 0.5762, 0.8036], ["O", 0.6114, 0.6034, 0.4265], ["O", 0.1843, 0.1259, 0.7818], ["O", 0.0211, 0.2523, 0.812], ["O", 0.1196, 0.0362, 0.5785], ["O", 0.5038, 0.961, 0.6119], ["B", 0.6921, 0.277, 0.546], ["O", 0.2124, 0.8001, 0.4587], ["Al", 0.0336, 0.6769, 0.6128], ["O", 0.9924, 0.8197, 0.601], ["Al", 0.6014, 0.2945, 0.8222], ["O", 0.1793, 0.3171, 0.9264], ["Al", 0.3472, 0.8361, 0.816], ["O", 0.877, 0.6517, 0.8942], ["O", 0.4973, 0.8709, 0.81], ["B", 0.6363, 0.1354, 0.9498], ["O", 0.0307, 0.7141, 0.9594], ["O", 0.2721, 0.0692, 0.9122], ["B", 0.6936, 0.6409, 0.7396], ["O", 0.4133, 0.0036, 0.6732], ["O", 0.4135, 0.2473, 0.8769], ["O", 0.8486, 0.0753, 0.4808], ["O", 0.602, 0.1998, 0.9855], ["O", 0.5286, 0.5735, 0.5273], ["O", 0.8443, 0.2935, 0.7735], ["O", 0.4555, 0.9822, 0.4628], ["B", 0.392, 0.9513, 0.5934], ["B", 0.908, 0.2986, 0.5713], ["O", 0.391, 0.8408, 0.4137], ["O", 0.1162, 0.6114, 0.4217], ["O", 0.268, 0.9306, 0.9663], ["O", 0.7361, 0.2039, 0.9312], ["Al", 0.9401, 0.2019, 0.8562], ["Al", 0.2659, 0.5225, 0.5838], ["B", 0.4184, 0.7782, 0.9295], ["B", 0.6194, 0.5342, 0.8013], ["B", 0.5447, 0.9646, 0.8286], ["Al", 0.7267, 0.2391, 0.7459], ["O", 0.1347, 0.1172, 0.4276], ["O", 0.4719, 0.8014, 0.727], ["O", 0.2996, 0.7011, 0.7071], ["O", 0.6342, 0.3649, 0.565], ["B", 0.3061, 0.961, 0.9298], ["O", 0.0239, 0.4711, 0.9239], ["B", 0.5194, 0.2126, 0.8933], ["O", 0.1798, 0.4626, 0.713], ["B", 0.424, 0.6912, 0.7167], ["B", 0.7332, 0.8557, 0.8526], ["O", 0.6776, 0.0163, 0.9582]]}, "structure_after_r2scan": {"lattice_angstrom": [[11.106, 0.0, 0.0], [0.0, 11.106, 0.0], [0.0, 0.0, 33.792]], "sites_fractional": [["Si", 0.0369, 0.0219, 0.4142], ["Ge", 0.2406, 0.2386, 0.4109], ["Si", 0.0277, 0.5119, 0.4044], ["Ge", 0.223, 0.7352, 0.4044], ["Si", 0.4746, 0.9732, 0.4116], ["Ge", 0.7378, 0.2559, 0.4044], ["Si", 0.5127, 0.5089, 0.4096], ["Ge", 0.7219, 0.7164, 0.4098], ["Si", 0.1292, 0.371, 0.367], ["Ge", 0.3827, 0.1236, 0.3716], ["Si", 0.1145, 0.8796, 0.3678], ["Ge", 0.3767, 0.6217, 0.3702], ["Si", 0.6157, 0.3819, 0.3656], ["Ge", 0.8882, 0.1268, 0.3739], ["Si", 0.6245, 0.8764, 0.3732], ["Ge", 0.8757, 0.6199, 0.369], ["Si", 0.0032, 0.2482, 0.3284], ["Ge", 0.2487, 0.0026, 0.3288], ["Si", 0.9967, 0.7499, 0.3282], ["Ge", 0.2508, 0.4993, 0.3276], ["Si", 0.5002, 0.2469, 0.3281], ["Ge", 0.7517, 0.0012, 0.3315], ["Si", 0.5033, 0.7515, 0.3299], ["Ge", 0.748, 0.5003, 0.3266], ["Si", 0.1223, 0.125, 0.2876], ["Ge", 0.3778, 0.375, 0.2876], ["Si", 0.1223, 0.625, 0.2876], ["Ge", 0.3778, 0.875, 0.2876], ["Si", 0.6223, 0.125, 0.2876], ["Ge", 0.8778, 0.375, 0.2876], ["Si", 0.6223, 0.625, 0.2876], ["Ge", 0.8778, 0.875, 0.2876], ["Si", 0.0027, 0.0, 0.2465], ["Ge", 0.2472, 0.25, 0.2465], ["Si", 0.0027, 0.5, 0.2465], ["Ge", 0.2472, 0.75, 0.2465], ["Si", 0.5027, 0.0, 0.2465], ["Ge", 0.7472, 0.25, 0.2465], ["Si", 0.5027, 0.5, 0.2465], ["Ge", 0.7472, 0.75, 0.2465], ["Si", 0.1223, 0.375, 0.2054], ["Ge", 0.3778, 0.125, 0.2054], ["Si", 0.1223, 0.875, 0.2054], ["Ge", 0.3778, 0.625, 0.2054], ["Si", 0.6223, 0.375, 0.2054], ["Ge", 0.8778, 0.125, 0.2054], ["Si", 0.6223, 0.875, 0.2054], ["Ge", 0.8778, 0.625, 0.2054], ["Si", 0.0027, 0.25, 0.1643], ["Ge", 0.2472, 0.0, 0.1643], ["Si", 0.0027, 0.75, 0.1643], ["Ge", 0.2472, 0.5, 0.1643], ["Si", 0.5027, 0.25, 0.1643], ["Ge", 0.7472, 0.0, 0.1643], ["Si", 0.5027, 0.75, 0.1643], ["Ge", 0.7472, 0.5, 0.1643], ["Si", 0.1223, 0.125, 0.1232], ["Ge", 0.3778, 0.375, 0.1232], ["Si", 0.1223, 0.625, 0.1232], ["Ge", 0.3778, 0.875, 0.1232], ["Si", 0.6223, 0.125, 0.1232], ["Ge", 0.8778, 0.375, 0.1232], ["Si", 0.6223, 0.625, 0.1232], ["Ge", 0.8778, 0.875, 0.1232], ["Si", 0.9961, 0.0038, 0.0834], ["Ge", 0.2491, 0.247, 0.0831], ["Si", 0.0055, 0.4991, 0.0804], ["Ge", 0.2447, 0.7502, 0.08], ["Si", 0.5016, 0.9991, 0.0821], ["Ge", 0.7478, 0.2515, 0.0817], ["Si", 0.4971, 0.5088, 0.0836], ["Ge", 0.7513, 0.7454, 0.0833], ["Si", 0.1292, 0.3686, 0.04], ["Ge", 0.3808, 0.1278, 0.0408], ["Si", 0.1048, 0.8746, 0.0422], ["Ge", 0.38, 0.6287, 0.0374], ["Si", 0.6201, 0.3862, 0.0457], ["Ge", 0.8751, 0.1235, 0.0393], ["Si", 0.6237, 0.8697, 0.044], ["Ge", 0.8823, 0.6272, 0.0395], ["Si", 0.022, 0.2273, 0.001], ["Ge", 0.2205, 0.0179, 0.0066], ["Si", 0.9699, 0.7777, 0.9975], ["Ge", 0.2848, 0.4658, 0.9992], ["Si", 0.4958, 0.2738, 0.0059], ["Ge", 0.7558, 0.9773, 0.0011], ["Si", 0.533, 0.7324, 0.0008], ["Ge", 0.7308, 0.5177, 0.0015], ["O", 0.6396, 0.2164, 0.7818], ["O", 0.2494, 0.2093, 0.842], ["B", 0.6615, 0.058, 0.7014], ["B", 0.4331, 0.6592, 0.5199], ["O", 0.1547, 0.4435, 0.5775], ["Al", 0.7275, 0.1859, 0.4781], ["O", 0.4947, 0.072, 0.843], ["O", 0.408, 0.3686, 0.5099], ["O", 0.484, 0.8111, 0.9635], ["Al", 0.3468, 0.1003, 0.8642], ["B", 0.591, 0.869, 0.7314], ["O", 0.4145, 0.4696, 0.5887], ["O", 0.398, 0.3587, 0.9826], ["Al", 0.2481, 0.7734, 0.5571], ["O", 0.223, 0.2452, 0.5842], ["Al", 0.8959, 0.3908, 0.9335], ["O", 0.0165, 0.9722, 0.801], ["O", 0.2893, 0.2934, 0.4573], ["O", 0.0695, 0.8093, 0.717], ["O", 0.4489, 0.4319, 0.4437], ["O", 0.7828, 0.3354, 0.455], ["B", 0.7808, 0.057, 0.8154], ["O", 0.0204, 0.2837, 0.5659], ["O", 0.2435, 0.0256, 0.7129], ["B", 0.1283, 0.3957, 0.7266], ["O", 0.7223, 0.1597, 0.7067], ["O", 0.3388, 0.0787, 0.5935], ["O", 0.3831, 0.8986, 0.9091], ["O", 0.8208, 0.282, 0.5489], ["Al", 0.1342, 0.176, 0.9228], ["B", 0.8188, 0.7529, 0.8765], ["O", 0.3495, 0.8679, 0.5771], ["O", 0.3454, 0.7019, 0.8341], ["O", 0.219, 0.5145, 0.9525], ["O", 0.6319, 0.0193, 0.6641], ["B", 0.364, 0.08, 0.7072], ["Al", 0.2275, 0.6001, 0.6796], ["O", 0.4319, 0.76, 0.4974], ["O", 0.1456, 0.281, 0.7122], ["O", 0.6994, 0.6205, 0.778], ["B", 0.4126, 0.5967, 0.829], ["O", 0.8411, 0.5003, 0.6634], ["O", 0.6185, 0.9876, 0.7327], ["B", 0.3832, 0.3635, 0.4714], ["O", 0.1777, 0.6794, 0.5923], ["O", 0.9648, 0.2824, 0.9618], ["B", 0.1327, 0.3247, 0.576], ["O", 0.8255, 0.0284, 0.78], ["O", 0.3953, 0.6848, 0.915], ["B", 0.9491, 0.0223, 0.7716], ["O", 0.521, 0.4711, 0.6518], ["O", 0.246, 0.8738, 0.7749], ["O", 0.8789, 0.3804, 0.6087], ["O", 0.3197, 0.5539, 0.6402], ["O", 0.8657, 0.8708, 0.9834], ["B", 0.8291, 0.5896, 0.6891], ["O", 0.2437, 0.3511, 0.7947], ["O", 0.8093, 0.1418, 0.8409], ["B", 0.0193, 0.722, 0.6951], ["Al", 0.2879, 0.6366, 0.8823], ["O", 0.6458, 0.2136, 0.5193], ["B", 0.9588, 0.3515, 0.7754], ["Al", 0.1304, 0.1393, 0.7296], ["B", 0.2255, 0.1215, 0.5839], ["O", 0.7131, 0.5882, 0.7088], ["O", 0.0877, 0.671, 0.6643], ["Al", 0.0758, 0.814, 0.483], ["O", 0.0342, 0.155, 0.8853], ["O", 0.141, 0.6616, 0.8836], ["O", 0.322, 0.639, 0.5408], ["O", 0.1368, 0.8454, 0.5296], ["Al", 0.2151, 0.8623, 0.7238], ["O", 0.6485, 0.1598, 0.4335], ["Al", 0.3721, 0.854, 0.4636], ["Al", 0.0221, 0.6454, 0.9149], ["O", 0.5874, 0.3674, 0.7285], ["B", 0.144, 0.4351, 0.9332], ["B", 0.4266, 0.4936, 0.6285], ["O", 0.681, 0.7867, 0.7345], ["O", 0.9029, 0.6802, 0.7016], ["O", 0.2755, 0.9697, 0.84], ["B", 0.2131, 0.2387, 0.8036], ["B", 0.8672, 0.6622, 0.473], ["O", 0.4031, 0.1629, 0.7338], ["B", 0.9234, 0.0104, 0.4885], ["O", 0.0042, 0.9495, 0.4581], ["O", 0.1218, 0.1323, 0.9776], ["O", 0.4688, 0.3287, 0.8055], ["Al", 0.346, 0.3494, 0.838], ["O", 0.8237, 0.5426, 0.4745], ["B", 0.5171, 0.0091, 0.6508], ["B", 0.858, 0.4373, 0.4578], ["O", 0.7811, 0.4661, 0.9556], ["O", 0.7942, 0.7481, 0.4555], ["O", 0.856, 0.8696, 0.8625], ["B", 0.7413, 0.2638, 0.8976], ["B", 0.8869, 0.4918, 0.624], ["O", 0.9281, 0.5904, 0.6064], ["Al", 0.1673, 0.992, 0.803], ["Al", 0.503, 0.4395, 0.5439], ["Al", 0.4962, 0.2636, 0.7582], ["O", 0.5368, 0.1403, 0.9212], ["O", 0.6272, 0.6324, 0.9854], ["O", 0.6938, 0.7621, 0.8633], ["O", 0.3608, 0.508, 0.8534], ["Al", 0.0378, 0.9368, 0.5627], ["O", 0.4795, 0.6152, 0.7173], ["O", 0.6732, 0.46, 0.8226], ["O", 0.9946, 0.067, 0.7375], ["O", 0.9761, 0.6954, 0.4865], ["O", 0.0415, 0.4184, 0.7546], ["O", 0.6841, 0.9679, 0.8306], ["O", 0.9668, 0.4281, 0.4388], ["Al", 0.57, 0.4979, 0.6987], ["O", 0.9356, 0.9671, 0.5246], ["O", 0.8442, 0.3275, 0.8862], ["O", 0.6322, 0.2768, 0.8753], ["O", 0.5096, 0.5938, 0.8061], ["O", 0.6114, 0.6064, 0.4243], ["O", 0.1832, 0.1394, 0.7805], ["O", 0.9888, 0.2982, 0.811], ["O", 0.1302, 0.0514, 0.5773], ["O", 0.497, 0.9589, 0.6156], ["B", 0.6961, 0.2923, 0.5455], ["O", 0.216, 0.8028, 0.4561], ["Al", 0.0336, 0.7016, 0.6114], ["O", 0.9945, 0.8448, 0.6007], ["Al", 0.62, 0.3151, 0.8228], ["O", 0.1807, 0.3252, 0.9231], ["Al", 0.3496, 0.8497, 0.8145], ["O", 0.8793, 0.6676, 0.8936], ["O", 0.5005, 0.8829, 0.8088], ["B", 0.6395, 0.1364, 0.9492], ["O", 0.0325, 0.718, 0.9599], ["O", 0.27, 0.0801, 0.9117], ["B", 0.6942, 0.669, 0.7419], ["O", 0.4191, 0.0412, 0.6747], ["O", 0.4191, 0.2606, 0.879], ["O", 0.8542, 0.0955, 0.4736], ["O", 0.602, 0.2038, 0.9835], ["O", 0.5242, 0.584, 0.5248], ["O", 0.8469, 0.3428, 0.7592], ["O", 0.4531, 0.9917, 0.4589], ["B", 0.39, 0.9678, 0.5943], ["B", 0.9071, 0.3204, 0.5743], ["O", 0.3912, 0.8462, 0.4104], ["O", 0.118, 0.6154, 0.4199], ["O", 0.2605, 0.9338, 0.9639], ["O", 0.7414, 0.2043, 0.9309], ["Al", 0.9389, 0.227, 0.8537], ["Al", 0.2665, 0.5463, 0.583], ["B", 0.4219, 0.7933, 0.9294], ["B", 0.6294, 0.5552, 0.8037], ["B", 0.5487, 0.9772, 0.827], ["Al", 0.7263, 0.2713, 0.7409], ["O", 0.1378, 0.1198, 0.4266], ["O", 0.4728, 0.8319, 0.7255], ["O", 0.3017, 0.7323, 0.7045], ["O", 0.6323, 0.3789, 0.5633], ["B", 0.305, 0.9717, 0.9292], ["O", 0.0273, 0.481, 0.9235], ["B", 0.5259, 0.2242, 0.8938], ["O", 0.193, 0.4905, 0.7121], ["B", 0.4244, 0.7214, 0.7156], ["B", 0.7381, 0.8711, 0.8509], ["O", 0.679, 0.0173, 0.9576]]}, "definitions": "The barrier for holes is the channel's valence edge less the insulator's, and that for electrons is the insulator's conduction edge less the channel's. By our own rule, the glass's valence edge passes over one filled level for every 20 anions, which in oxides usually puts it 0.2 to 0.7 eV under the highest, and with nitrogen can put it further. Its conduction edge passes over up to as many empty levels that are spread over fewer than ten atoms.", "run_times": ["r²SCAN and HSE06 on the channel's crystal in our DFT code (8 atoms): 40 s on 16 vCPUs (AMD EPYC).", "melt, quench and vibrations of the glass with PET-MAD, 6 runs (125 atoms): 2,730 to 4,845 s each on 4 vCPUs (AMD EPYC).", "r²SCAN relaxation of the glass in our DFT code, 6 runs (125 atoms): 120 to 436 s each on 16 vCPUs (AMD EPYC, Intel Xeon).", "levels of the glass in our DFT code, once with HSE06 and twice with dielectric-dependent PBE0, 6 runs (125 atoms): 251 to 324 s each on 16 vCPUs (AMD EPYC, Intel Xeon).", "melt and quench of the insulator on the channel with PET-MAD, 10 runs (254 atoms): 1,006 to 1,495 s each on 16 vCPUs (AMD EPYC).", "r²SCAN relaxation of the stack in our DFT code, 10 runs (254 atoms): 217 to 470 s each on 16 vCPUs (AMD EPYC, Intel Xeon)."]}